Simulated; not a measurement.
{"molecule": "PMe2(iPr)", "what": "How isopropyldimethylphosphine ionises, takes up an electron and breaks into ions, in the gas", "formula": "C5H13P", "ligands": {"Me": "methyl", "iPr": "isopropyl"}, "about": "Each species is calculated as one molecule in vacuum, in its lowest form found. Molecules are chosen to fill series, and some have never been made.", "series": ["The ions of MMe2(iPr), in the gas", "The ions of P(iPr)X2, in the gas", "The ions of PMe2X, in the gas", "The ions of PMe₃₋ₙ(iPr)ₙ, in the gas", "Ions by the loss of Me from MMe2(iPr), in the gas", "Ions by the loss of X from P(iPr)X2, in the gas", "Ions by the loss of Me from PMe2X, in the gas", "Ions by the loss of iPr from MMe2(iPr), in the gas", "Ions by the loss of iPr from P(iPr)X2, in the gas", "Ions by the loss of X from PMe2X, in the gas"], "method": {"program": "PySCF 2.15.1, with density fitting. Our own code converges most of its orbitals, by direct minimisation, moves the atoms, and does some of its sums in a faster order.", "structures": "Relaxed in ωB97X-D3(BJ) and def2-TZVP (def2-SVP on C and H past 12 atoms), with core potentials beyond Kr, and with diffuse s and p functions for an anion. Differences of its forces gave the harmonic vibrations. Hirshfeld's charges and spins rest on spherical, spin-restricted Hartree–Fock atoms in their ground configurations, with fractional fillings.", "search": "A neutral's shapes, conformers and spins were searched with the learned potential OrbMol-v2, and then with DFT. Each ion was relaxed in its likely spins, first in def2-SVP, from the neutral's structure, from forms that the potential proposed and, with up to 8 atoms, from stretched and bent ones. It's the lowest form that any start reached, even if its bonds changed. Other isomers weren't searched for, and may lie lower.", "energies": "Differences of single points on those structures, with all electrons and scalar relativity (X2C), in x2c-TZVPPall with diffuse s, p and d functions (on H, x2c-TZVPall with a diffuse s). Each electronic state is the lowest found in ωB97X-D3(BJ), and the other methods start from it. Open shells are unrestricted, and so is a singlet where that was found to lower it. The main method is ωB97M-V, whose VV10 term is added after convergence, and B2GP-PLYP is a double hybrid. Each species has the spin that is lowest in ωB97M-V, unless all three other functionals put another lower. PBE0, and r²SCAN more so, tend to spread a hole or an extra electron too widely, which makes such ions too stable. An anion counts only if it holds its electron, in ωB97M-V and at its own structure, since the energy of one that doesn't depends on the basis.", "CCSD(T)": "On BHandHLYP's determinant of the same state, in x2c-QZVPPall with diffuse s to f functions (on H, x2c-TZVPPall with diffuse s and p). The empty orbitals are cut to the natural ones with fillings over about 10⁻⁴, and MP2 adds the rest. The valence is correlated, with the outer core of groups 1 to 12 and the filled d shell of groups 13 and 14. It isn't extrapolated to a complete basis.", "shared_terms": "Every method's value includes the same spin–orbit shift, from two-component X2C with Boettger's screening, in a split-valence basis, with 30% exact and 70% non-collinear Slater exchange, whose spin part is scaled where a transition metal's spin would otherwise change. In tests that scaling itself lowered a state by up to 0.14 eV (2% of an ionisation energy), and which states had it isn't recorded. The shift can also miss much of a degenerate level's lowering, which matters most in small radicals of heavy metals. Adiabatic values and thresholds are for 0 K, with the same unscaled zero-point energies. Vertical ones have none. An affinity is positive where the anion lies below the neutral.", "neutrals_whose_search_was_refined_in_PBE0-D3(BJ)_in_dft": ["PMe2(iPr)", "CH3", "PMe2", "iPr"]}, "checks_against_measurements": ["On 58 measured vertical ionisation energies of main-group molecules (all closed-shell, and mostly halides, hydrides and organics), ωB97M-V is off by a mean of 0.14 eV (1.3%), which passes the limit of 3% that was set beforehand, as do its trends. Its mean signed error is -0.7%, and its largest is 0.64 eV. Its differences between related molecules are 8% off, and 123 of the 123 that are clearly not zero have the right sign. The other methods' mean errors are PBE0-D3(BJ) 2.6% on 58, r²SCAN-D4 3.9% on 58, B2GP-PLYP-D3(BJ) 1.5% on 58, CCSD(T) 0.8% on 57.", "On 34 measured adiabatic ionisation energies of main-group molecules (mostly small hydrides, halides and alkyls, and none of Ga, In, Sn or Zn), ωB97M-V is off by a mean of 0.16 eV (1.6%), which passes the limit of 3% that was set beforehand, as do its trends. It had no case like this one, so this counts as unchecked.", "On 16 measured thresholds of dissociative ionisation (of halomethanes, three hydrides and three carbonyls), ωB97M-V is off by a mean of 0.25 eV (2.1%), which passes the limit of 3% that was set beforehand, as do its trends. It had no case like this one, so this counts as unchecked.", "Vertical affinities and the other thresholds have no check of their own."], "check_of_the_search": "120 of these molecules, of up to 25 atoms, were drawn at random and calculated again from other starts, with twice the search. Of 63 main-group ones, 59 kept their ionisation energies and adiabatic affinity within 0.05 eV (about 0.5% of an ionisation energy), and in 1 a value changed by over 0.2 eV or only one search found the ion. Of 57 with a transition metal, 54 kept their ionisation energies and adiabatic affinity within 0.05 eV (about 0.5% of an ionisation energy), and in none a value changed by over 0.2 eV or only one search found the ion.", "check_in_a_second_code": "Psi4 1.11 repeated ωB97M-V's single points for 56 small molecules drawn at random, from its own first guess and with no search for the electronic state. Of 99 adiabatic ionisation energies and affinities, 88 agree within 0.02 eV (about 0.2% of an ionisation energy, or 1% of an affinity), and 9 differ by over 0.1 eV. In 8 of those Psi4's total energies are the higher, as they would be if it stopped in a higher state. The median difference is 0.3 meV. ", "ionisation": {"vertical_ionisation_energy": {"eV": {"ωB97M-V": 8.35, "PBE0-D3(BJ)": 8.17, "r²SCAN-D4": 8.11, "B2GP-PLYP-D3(BJ)": 8.28, "CCSD(T)": 8.42}, "agreement": "They agree on its sign, and span 0.31 eV (4% of ωB97M-V's).", "of_which_eV": {"spin–orbit": 0.0}}, "adiabatic_ionisation_energy": {"eV": {"ωB97M-V": 7.64, "PBE0-D3(BJ)": 7.41, "r²SCAN-D4": 7.35, "B2GP-PLYP-D3(BJ)": 7.52, "CCSD(T)": 7.69}, "agreement": "They agree on its sign, and span 0.34 eV (4% of ωB97M-V's).", "of_which_eV": {"zero-point": -0.01, "spin–orbit": 0.0}}, "the_ion's_relaxation_from_the_neutral's_structure_in_ωB97M-V_eV": -0.7, "the_orbital_that_is_emptied_in_ωB97M-V": {"percent_on": {"P 3p": 65, "P 3s": 12, "H 1s": 12, "C 2p": 10}, "rms_radius_Å": 1.7, "without_that_electron_it_is_a": "doublet"}}, "attachment": {"notes": ["At the neutral's structure, PMe2(iPr)⁻ isn't bound in these calculations, so no vertical affinity is given.", "No form of PMe2(iPr)⁻ was found that holds its electron and lies less than 1 eV above PMe2(iPr), in ωB97X-D3(BJ) and without zero-point energy."]}, "breaking": {"a_threshold_is": "The least energy that an electron has to bring, for two parts at rest in their lowest forms. An ion can appear later than that, since no barrier or rate of breaking is calculated, and attachment happens only at the molecule's resonances, which aren't calculated either. A negative threshold means that the step gives out energy. To break a bond into neutrals or an ion pair, an electron usually has to excite the molecule first, which can take several eV more than the energy given. Only the breaks that are listed were calculated, and another, such as one within a ligand or the loss of H2 or HX, may need less.", "breaks": [{"parts": [{"species": "PMe(iPr)", "name": "isopropyl(methyl)phosphorus", "spins": {"PMe(iPr)": "doublet", "PMe(iPr)⁺": "singlet", "PMe(iPr)⁻": "singlet"}, "in_ωB97M-V_eV": {"adiabatic ionisation energy": 7.22, "adiabatic electron affinity": 0.78}}, {"species": "CH3", "name": "methyl radical", "spins": {"CH3": "doublet", "CH3⁺": "singlet", "CH3⁻": "singlet"}, "in_ωB97M-V_eV": {"adiabatic ionisation energy": 9.74, "adiabatic electron affinity": 0.05}}], "thresholds": [{"bond dissociation energy at 0 K": "PMe2(iPr) → PMe(iPr) + CH3", "eV": {"ωB97M-V": 3.19, "PBE0-D3(BJ)": 3.05, "r²SCAN-D4": 2.85, "B2GP-PLYP-D3(BJ)": 3.05, "CCSD(T)": 3.14}, "agreement": "They agree on its sign, and span 0.34 eV (11% of ωB97M-V's).", "of_which_eV": {"zero-point": -0.25, "spin–orbit": 0.0}}, {"dissociative ionisation": "e⁻ + PMe2(iPr) → PMe(iPr)⁺ + CH3 + 2 e⁻", "eV": {"ωB97M-V": 10.41, "PBE0-D3(BJ)": 10.36, "r²SCAN-D4": 10.24, "B2GP-PLYP-D3(BJ)": 10.43, "CCSD(T)": 10.55}, "agreement": "They agree on its sign, and span 0.31 eV (3% of ωB97M-V's).", "of_which_eV": {"zero-point": -0.27, "spin–orbit": 0.0}, "dissociation_energy_of_PMe2(iPr)⁺_into_these_in_ωB97M-V_eV": 2.77}, {"dissociative ionisation": "e⁻ + PMe2(iPr) → PMe(iPr) + CH3⁺ + 2 e⁻", "eV": {"ωB97M-V": 12.92, "PBE0-D3(BJ)": 13.04, "r²SCAN-D4": 13.0, "B2GP-PLYP-D3(BJ)": 12.82, "CCSD(T)": 12.94}, "agreement": "They agree on its sign, and span 0.22 eV (2% of ωB97M-V's).", "of_which_eV": {"zero-point": -0.21, "spin–orbit": 0.0}, "dissociation_energy_of_PMe2(iPr)⁺_into_these_in_ωB97M-V_eV": 5.28}, {"dissociative attachment": "e⁻ + PMe2(iPr) → PMe(iPr)⁻ + CH3", "eV": {"ωB97M-V": 2.41, "PBE0-D3(BJ)": 2.4, "r²SCAN-D4": 2.2, "B2GP-PLYP-D3(BJ)": 2.36, "CCSD(T)": 2.33}, "agreement": "They agree on its sign, and span 0.21 eV (9% of ωB97M-V's).", "of_which_eV": {"zero-point": -0.3, "spin–orbit": 0.0}}, {"dissociative attachment": "e⁻ + PMe2(iPr) → PMe(iPr) + CH3⁻", "eV": {"ωB97M-V": 3.14, "PBE0-D3(BJ)": 3.12, "r²SCAN-D4": 2.98, "B2GP-PLYP-D3(BJ)": 3.1, "CCSD(T)": 3.08}, "agreement": "They agree on its sign, and span 0.16 eV (5% of ωB97M-V's).", "of_which_eV": {"zero-point": -0.28, "spin–orbit": 0.0}}, {"ion pair": "e⁻ + PMe2(iPr) → PMe(iPr)⁺ + CH3⁻ + e⁻", "eV": {"ωB97M-V": 10.36, "PBE0-D3(BJ)": 10.43, "r²SCAN-D4": 10.37, "B2GP-PLYP-D3(BJ)": 10.48, "CCSD(T)": 10.5}, "agreement": "They agree on its sign, and span 0.14 eV (1% of ωB97M-V's).", "of_which_eV": {"zero-point": -0.3, "spin–orbit": 0.0}}]}, {"parts": [{"species": "PMe2", "name": "dimethylphosphorus", "spins": {"PMe2": "doublet", "PMe2⁺": "singlet", "PMe2⁻": "singlet"}, "in_ωB97M-V_eV": {"adiabatic ionisation energy": 7.76, "adiabatic electron affinity": 0.6}}, {"species": "iPr", "name": "isopropyl radical", "spins": {"iPr": "doublet", "iPr⁺": "singlet", "iPr⁻": "singlet"}, "in_ωB97M-V_eV": {"adiabatic ionisation energy": 7.24, "adiabatic electron affinity": -0.29}}], "thresholds": [{"bond dissociation energy at 0 K": "PMe2(iPr) → PMe2 + iPr", "eV": {"ωB97M-V": 2.92, "PBE0-D3(BJ)": 2.74, "r²SCAN-D4": 2.55, "B2GP-PLYP-D3(BJ)": 2.83, "CCSD(T)": 2.95}, "agreement": "They agree on its sign, and span 0.40 eV (14% of ωB97M-V's).", "of_which_eV": {"zero-point": -0.22, "spin–orbit": 0.0}}, {"dissociative ionisation": "e⁻ + PMe2(iPr) → PMe2⁺ + iPr + 2 e⁻", "eV": {"ωB97M-V": 10.69, "PBE0-D3(BJ)": 10.72, "r²SCAN-D4": 10.6, "B2GP-PLYP-D3(BJ)": 10.75, "CCSD(T)": 10.9}, "agreement": "They agree on its sign, and span 0.30 eV (3% of ωB97M-V's).", "of_which_eV": {"zero-point": -0.27, "spin–orbit": 0.0}, "dissociation_energy_of_PMe2(iPr)⁺_into_these_in_ωB97M-V_eV": 3.05}, {"dissociative ionisation": "e⁻ + PMe2(iPr) → PMe2 + iPr⁺ + 2 e⁻", "eV": {"ωB97M-V": 10.17, "PBE0-D3(BJ)": 10.12, "r²SCAN-D4": 9.98, "B2GP-PLYP-D3(BJ)": 10.16, "CCSD(T)": 10.37}, "agreement": "They agree on its sign, and span 0.39 eV (4% of ωB97M-V's).", "of_which_eV": {"zero-point": -0.21, "spin–orbit": 0.0}, "dissociation_energy_of_PMe2(iPr)⁺_into_these_in_ωB97M-V_eV": 2.53}, {"dissociative attachment": "e⁻ + PMe2(iPr) → PMe2⁻ + iPr", "eV": {"ωB97M-V": 2.32, "PBE0-D3(BJ)": 2.27, "r²SCAN-D4": 2.1, "B2GP-PLYP-D3(BJ)": 2.32, "CCSD(T)": 2.33}, "agreement": "They agree on its sign, and span 0.23 eV (10% of ωB97M-V's).", "of_which_eV": {"zero-point": -0.26, "spin–orbit": 0.0}}, {"dissociative attachment": "e⁻ + PMe2(iPr) → PMe2 + iPr⁻", "eV": {"ωB97M-V": 3.22, "PBE0-D3(BJ)": 3.15, "r²SCAN-D4": 2.97, "B2GP-PLYP-D3(BJ)": 3.18, "CCSD(T)": 3.18}, "agreement": "They agree on its sign, and span 0.25 eV (8% of ωB97M-V's).", "of_which_eV": {"zero-point": -0.27, "spin–orbit": 0.0}}, {"ion pair": "e⁻ + PMe2(iPr) → PMe2⁻ + iPr⁺ + e⁻", "eV": {"ωB97M-V": 9.56, "PBE0-D3(BJ)": 9.64, "r²SCAN-D4": 9.52, "B2GP-PLYP-D3(BJ)": 9.65, "CCSD(T)": 9.74}, "agreement": "They agree on its sign, and span 0.22 eV (2% of ωB97M-V's).", "of_which_eV": {"zero-point": -0.25, "spin–orbit": 0.0}}]}], "notes": ["In ωB97M-V the lowest dissociative ionisation here is e⁻ + PMe2(iPr) → PMe2 + iPr⁺ + 2 e⁻, at 10.17 eV. It's the lowest in the other methods too.", "In ωB97M-V the lowest dissociative attachment here is e⁻ + PMe2(iPr) → PMe2⁻ + iPr, at 2.32 eV. It's the lowest in the other methods too."]}, "structures": [{"species": "PMe2(iPr)", "spin": "singlet", "in_ωB97X-D3(BJ)": {"parts": [{"part": "P", "count": 1, "Hirshfeld_charge_e": 0.09}, {"part": "Me", "count": 2, "distances_Å": {"P–C": 1.84}, "Hirshfeld_charge_e": -0.03}, {"part": "iPr", "count": 1, "distances_Å": {"P–C": 1.855}, "Hirshfeld_charge_e": -0.03}], "angles_degrees": {"C–P–C": [99, 100]}, "zero_point_energy_eV": 4.653, "atoms_Å": "P 0.000 0.000 0.000; C 0.988 0.182 1.542; H 1.170 1.239 1.799; H 0.443 -0.294 2.371; H 1.954 -0.335 1.443; C -1.450 1.025 0.483; H -1.158 2.043 0.789; H -2.168 1.091 -0.347; H -1.965 0.538 1.326; C 0.088 1.417 -2.393; C 0.893 1.188 -1.111; C 2.292 0.656 -1.433; H 0.626 2.095 -3.075; H -0.078 0.465 -2.925; H -0.897 1.864 -2.188; H 0.989 2.148 -0.570; H 2.232 -0.332 -1.919; H 2.820 1.337 -2.121; H 2.913 0.551 -0.530"}}, {"species": "PMe2(iPr)⁺", "spin": "doublet", "⟨S²⟩_in_ωB97M-V": 0.75, "starts_relaxed": {"by the learned potential": 22, "by DFT": 3}, "in_ωB97X-D3(BJ)": {"parts": [{"part": "P", "count": 1, "Hirshfeld_charge_e": 0.46, "Hirshfeld_spin": 0.72}, {"part": "Me", "count": 2, "distances_Å": {"P–C": 1.79}, "Hirshfeld_charge_e": 0.16, "Hirshfeld_spin": 0.09}, {"part": "iPr", "count": 1, "distances_Å": {"P–C": 1.809}, "Hirshfeld_charge_e": 0.23, "Hirshfeld_spin": 0.1}], "angles_degrees": {"C–P–C": [112, 113, 114]}, "zero_point_energy_eV": 4.647, "atoms_Å": "P 0.000 0.000 0.000; C 1.462 -1.032 0.054; H 1.996 -0.961 -0.904; H 1.159 -2.080 0.222; H 2.126 -0.709 0.868; C -1.001 -0.350 -1.442; H -1.902 0.281 -1.434; H -1.296 -1.413 -1.433; H -0.421 -0.149 -2.354; C -1.634 -1.350 1.735; C -0.943 0.014 1.543; C -0.048 0.407 2.724; H -2.234 -1.307 2.657; H -0.900 -2.162 1.855; H -2.314 -1.600 0.908; H -1.710 0.791 1.385; H -0.667 0.499 3.629; H 0.454 1.373 2.563; H 0.715 -0.361 2.925"}}], "run_times": ["ωB97X-D3(BJ) relaxations of a neutral species, with its vibrations, and its single points in four functionals and with spin–orbit coupling, and its ions at that structure, its Hartree–Fock orbitals and its dipole in small fields, in PySCF (19 atoms): 399 s on 8 vCPUs (Intel Xeon).", "CCSD(T) in a quadruple-zeta basis, in PySCF, 3 runs (19 atoms): 333 to 2,563 s each on 16 vCPUs (AMD EPYC, Intel Xeon).", "search over the ions' shapes, conformers and spins, with the learned potential OrbMol-v2, 5 runs (4 to 19 atoms): 24 to 72 s each on 4 vCPUs (AMD EPYC).", "ωB97X-D3(BJ) relaxations of a cation, with its vibrations, and its single points in four functionals and with spin–orbit coupling, in PySCF (19 atoms): 884 s on 8 vCPUs (AMD EPYC).", "ωB97X-D3(BJ) relaxations of an anion, in PySCF (19 atoms): 281 s on 8 vCPUs (AMD EPYC).", "search over shapes, conformers and spins, with the learned potential OrbMol-v2 (15 atoms): 30 s on 4 vCPUs (AMD EPYC).", "ωB97X-D3(BJ) relaxations of a neutral species, with its vibrations, and its single points in four functionals and with spin–orbit coupling, and its ions at that structure, its Hartree–Fock orbitals and its dipole in small fields, in PySCF, 4 runs (4 to 15 atoms): 35 to 709 s each on 4 vCPUs (AMD EPYC).", "CCSD(T) in a quadruple-zeta basis, in PySCF, 6 runs (15 atoms): 120 to 815 s each on 8 vCPUs (AMD EPYC, Intel Xeon).", "ωB97X-D3(BJ) relaxations of a cation, with its vibrations, and its single points in four functionals and with spin–orbit coupling, in PySCF, 4 runs (4 to 15 atoms): 17 to 392 s each on 4 vCPUs (AMD EPYC).", "ωB97X-D3(BJ) relaxations of an anion, with its vibrations, and its single points in four functionals and with spin–orbit coupling, in PySCF, 4 runs (4 to 15 atoms): 29 to 438 s each on 4 vCPUs (AMD EPYC, Intel Xeon).", "CCSD(T) in a quadruple-zeta basis, in PySCF, 9 runs (4 to 10 atoms): 9 to 168 s each on 4 vCPUs (AMD EPYC)."]}